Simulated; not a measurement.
{"material": "amorphous Y₀.₈Zr₀.₂O₁.₆ on GaN", "family": "amorphous insulators on GaN and silicon carbide", "design": {"channel": "GaN", "host": "Y", "guest": "Zr", "share": 0.2, "nitrogen": 0}, "what": "one cell of amorphous Y₀.₈Zr₀.₂O₁.₆", "formula": "Y32Zr8O64", "method": "Quenched from the melt with the learned potential PET-MAD, which also gave the vibrations, and relaxed with its cell in r²SCAN (our DFT code). The gap with vibrations is from one snapshot, so its difference from the gap at rest is noisy. A gap is at Γ. It passes over one filled level for every 20 anions, and up to as many empty ones that are spread over fewer than ten atoms. The optical permittivity is from r²SCAN in VASP.", "check_against_measurements": {"summary": "Barriers for holes were compared with 18 photoemission values from three groups, mostly of simple oxides on GaN. A change of insulator within one group's values was 0.63 eV off, against 1.03 eV for predicting no change, but among the metal oxides alone it was hardly better than predicting no change. Barriers for electrons failed the same check (1.6 eV off, no better than no change), and oxynitrides, the interface's own dipole and the other properties are unchecked.", "properties": {"barrier for holes": {"bar": "missed, with an error in a change of 0.63 eV, where 0.5 was allowed and predicting no change gives 1.03", "least_change_taken_as_resolved": "0.65 eV"}}, "failed": {"barrier for electrons": "an error in a change of 1.63 eV, against a bar of 0.50 and 1.60 for predicting no change"}}, "known_limit": "Against 12 measured cases on GaN and SiC, ten of this method's conduction edges were within about 0.8 eV, as often high as low. MgO's was about 3 eV too low, and that of an oxide of Al and Ti 1.5 eV too high. So a change in the barrier for electrons between insulators was no better than predicting none.", "caveats": ["By our own rule, a cell is partly crystallised if its cations' strongest Bragg peak is over half a perfect crystal's. Glassy ones have 0.15 to 0.4 of it, and some lie between.", "The hybrid's gaps of these glasses can miss those of real films by about 2 eV either way. Silica's is 9.9 eV against a measured 8.9 (Afanas'ev and Stesmans, 2000), and MgO's barriers on GaN are 2.3 eV for holes and 0.1 for electrons, against a measured 1.2 and 2.8 (Supardan and colleagues, 2019)."], "quench_ps": 14.1, "partly_crystallised": false, "density_g_cm3": 5.094, "optical_permittivity_zz": 3.958, "gap_ev": {"r2scan": 4.349, "hse06": 5.321, "dielectric_dependent_pbe0": 6.096, "dielectric_dependent_pbe0_with_vibrations": 5.795}, "cations": {"Y": {"anions_around": 6.406, "median_bond_angstrom": 2.295}, "Zr": {"anions_around": 5.875, "median_bond_angstrom": 2.097}}, "largest_force_left_ev_angstrom": 0.035, "structure_from_learned_potential": {"lattice_angstrom": [[11.523, 0.0, 0.0], [0.0, 11.523, 0.0], [0.0, 0.0, 11.523]], "sites_fractional": [["Y", 0.4762, 0.149, 0.6312], ["Y", 0.3432, 0.0277, 0.2183], ["O", 0.7027, 0.6796, 0.2407], ["Zr", 0.0743, 0.4765, 0.2219], ["O", 0.5319, 0.499, 0.4856], ["O", 0.8716, 0.7728, 0.3788], ["O", 0.6851, 0.1981, 0.1931], ["Y", 0.6935, 0.6065, 0.0542], ["O", 0.6433, 0.8017, 0.4665], ["Zr", 0.6988, 0.8482, 0.3088], ["Y", 0.5399, 0.3076, 0.1191], ["O", 0.6153, 0.2759, 0.9496], ["Zr", 0.809, 0.0792, 0.1619], ["Y", 0.5258, 0.6986, 0.8088], ["Y", 0.5172, 0.396, 0.8375], ["Y", 0.8846, 0.1363, 0.477], ["O", 0.9243, 0.4059, 0.1561], ["O", 0.8661, 0.2614, 0.8334], ["O", 0.0087, 0.546, 0.3901], ["O", 0.6561, 0.4511, 0.1698], ["O", 0.0309, 0.0163, 0.3454], ["Y", 0.0844, 0.4124, 0.5111], ["Y", 0.0833, 0.1764, 0.2423], ["O", 0.4885, 0.2485, 0.4737], ["Y", 0.7017, 0.1613, 0.8394], ["O", 0.3031, 0.0777, 0.608], ["O", 0.5418, 0.9007, 0.2478], ["Y", 0.3742, 0.5646, 0.5669], ["Zr", 0.8561, 0.6146, 0.3199], ["O", 0.7226, 0.2443, 0.4363], ["O", 0.2061, 0.1003, 0.1048], ["O", 0.8153, 0.0389, 0.6329], ["O", 0.9721, 0.4794, 0.8706], ["O", 0.0503, 0.0981, 0.5955], ["Y", 0.8597, 0.6556, 0.7621], ["O", 0.1268, 0.8649, 0.6043], ["Y", 0.0416, 0.6867, 0.999], ["Y", 0.18, 0.0062, 0.4765], ["O", 0.9152, 0.3149, 0.5547], ["O", 0.1074, 0.3542, 0.7002], ["O", 0.9882, 0.546, 0.6402], ["O", 0.9627, 0.634, 0.1797], ["Y", 0.0393, 0.707, 0.5363], ["Y", 0.1807, 0.1735, 0.7224], ["O", 0.4187, 0.43, 0.2378], ["O", 0.3998, 0.6795, 0.3967], ["O", 0.1204, 0.7728, 0.3687], ["Y", 0.6657, 0.3887, 0.5488], ["O", 0.2036, 0.6382, 0.6271], ["O", 0.2411, 0.1409, 0.3469], ["O", 0.7036, 0.7947, 0.7886], ["O", 0.401, 0.3789, 0.9942], ["O", 0.7676, 0.4862, 0.696], ["Y", 0.7857, 0.3417, 0.2753], ["O", 0.7354, 0.0413, 0.9954], ["Y", 0.266, 0.2444, 0.994], ["Y", 0.079, 0.0119, 0.9765], ["O", 0.2075, 0.5942, 0.2114], ["O", 0.753, 0.4925, 0.3907], ["O", 0.3548, 0.1925, 0.823], ["Y", 0.5473, 0.5582, 0.3071], ["O", 0.6282, 0.787, 0.012], ["O", 0.6024, 0.5532, 0.9051], ["Y", 0.14, 0.5314, 0.7783], ["O", 0.4038, 0.8082, 0.9043], ["O", 0.5545, 0.0129, 0.5184], ["O", 0.1094, 0.2017, 0.9013], ["O", 0.1492, 0.3703, 0.0895], ["O", 0.4217, 0.5402, 0.748], ["Y", 0.2346, 0.7962, 0.7432], ["Y", 0.332, 0.5328, 0.0793], ["Y", 0.9944, 0.8569, 0.2515], ["Zr", 0.2718, 0.7414, 0.2953], ["O", 0.9578, 0.1325, 0.0804], ["O", 0.0687, 0.8527, 0.0788], ["O", 0.1202, 0.3472, 0.3303], ["O", 0.9003, 0.1938, 0.2894], ["O", 0.8862, 0.7913, 0.6298], ["O", 0.6016, 0.2822, 0.7038], ["O", 0.3161, 0.9074, 0.377], ["O", 0.3097, 0.8364, 0.158], ["O", 0.8465, 0.6996, 0.96], ["Y", 0.4583, 0.8499, 0.4835], ["Y", 0.3438, 0.3069, 0.3681], ["Y", 0.6897, 0.9079, 0.6306], ["Zr", 0.4698, 0.828, 0.0784], ["O", 0.4508, 0.1826, 0.238], ["O", 0.4379, 0.0032, 0.0418], ["O", 0.2735, 0.416, 0.5091], ["O", 0.4697, 0.6541, 0.1353], ["O", 0.2046, 0.5925, 0.9492], ["O", 0.4206, 0.777, 0.6544], ["Y", 0.5917, 0.1283, 0.3642], ["Y", 0.9748, 0.9457, 0.696], ["O", 0.9221, 0.9402, 0.878], ["O", 0.0579, 0.7187, 0.8071], ["Y", 0.4033, 0.0043, 0.8623], ["Zr", 0.909, 0.3852, 0.7163], ["Y", 0.9758, 0.3171, 0.985], ["Zr", 0.7772, 0.8719, 0.957], ["O", 0.5697, 0.027, 0.7645], ["O", 0.7575, 0.0135, 0.3373], ["O", 0.2009, 0.9746, 0.8266], ["O", 0.8202, 0.8951, 0.1501]]}, "structure_after_r2scan": {"lattice_angstrom": [[11.437, 0.121, -0.125], [0.121, 11.536, -0.151], [-0.125, -0.151, 11.366]], "sites_fractional": [["Y", 0.4768, 0.1442, 0.6336], ["Y", 0.3448, 0.0396, 0.2267], ["O", 0.693, 0.6868, 0.24], ["Zr", 0.071, 0.4814, 0.2144], ["O", 0.4986, 0.4724, 0.4478], ["O", 0.8696, 0.7742, 0.3825], ["O", 0.6877, 0.2048, 0.2024], ["Y", 0.7181, 0.6073, 0.059], ["O", 0.6318, 0.8002, 0.4641], ["Zr", 0.6897, 0.8558, 0.3112], ["Y", 0.5483, 0.3161, 0.1164], ["O", 0.6376, 0.2807, 0.9519], ["Zr", 0.8107, 0.0814, 0.1692], ["Y", 0.5391, 0.6939, 0.8099], ["Y", 0.5366, 0.3958, 0.8396], ["Y", 0.8789, 0.1328, 0.4884], ["O", 0.9357, 0.3822, 0.1617], ["O", 0.8728, 0.2582, 0.8258], ["O", 0.0053, 0.5442, 0.3846], ["O", 0.6661, 0.4574, 0.1769], ["O", 0.0349, 0.0103, 0.3381], ["Y", 0.0852, 0.4079, 0.5069], ["Y", 0.0832, 0.1792, 0.2543], ["O", 0.4826, 0.2453, 0.4818], ["Y", 0.7135, 0.1522, 0.8345], ["O", 0.3188, 0.034, 0.6208], ["O", 0.54, 0.9214, 0.2403], ["Y", 0.3767, 0.5726, 0.5617], ["Zr", 0.8429, 0.6155, 0.3284], ["O", 0.7161, 0.2526, 0.4467], ["O", 0.2031, 0.1118, 0.1154], ["O", 0.8158, 0.0414, 0.6496], ["O", 0.9721, 0.4788, 0.8713], ["O", 0.0503, 0.0873, 0.5967], ["Y", 0.8617, 0.6573, 0.7585], ["O", 0.1294, 0.8547, 0.6083], ["Y", 0.0458, 0.6785, 0.0002], ["Y", 0.178, 0.9922, 0.4774], ["O", 0.9222, 0.3122, 0.5473], ["O", 0.1066, 0.3438, 0.7003], ["O", 0.9863, 0.5411, 0.6353], ["O", 0.9316, 0.6176, 0.1718], ["Y", 0.044, 0.7046, 0.5336], ["Y", 0.1783, 0.1635, 0.7251], ["O", 0.4138, 0.4412, 0.2181], ["O", 0.3957, 0.6871, 0.4003], ["O", 0.129, 0.7678, 0.3661], ["Y", 0.6362, 0.3968, 0.5555], ["O", 0.2046, 0.6292, 0.635], ["O", 0.2421, 0.1447, 0.3662], ["O", 0.7036, 0.7895, 0.7866], ["O", 0.4053, 0.3767, 0.9791], ["O", 0.763, 0.4853, 0.7015], ["Y", 0.7893, 0.3446, 0.294], ["O", 0.7314, 0.0427, 0.0029], ["Y", 0.2766, 0.2395, 0.9962], ["Y", 0.0818, 0.008, 0.9879], ["O", 0.1822, 0.6159, 0.1728], ["O", 0.7421, 0.5037, 0.4087], ["O", 0.3532, 0.1844, 0.8179], ["Y", 0.5377, 0.5695, 0.2982], ["O", 0.6261, 0.7844, 0.0157], ["O", 0.5863, 0.5566, 0.9337], ["Y", 0.135, 0.5215, 0.7729], ["O", 0.4045, 0.8076, 0.9002], ["O", 0.5602, 0.0138, 0.5157], ["O", 0.1154, 0.1928, 0.9044], ["O", 0.1578, 0.3931, 0.0655], ["O", 0.5002, 0.526, 0.7011], ["Y", 0.2336, 0.7782, 0.7648], ["Y", 0.3265, 0.5338, 0.064], ["Y", 0.992, 0.849, 0.2543], ["Zr", 0.2808, 0.7491, 0.2756], ["O", 0.9568, 0.1315, 0.086], ["O", 0.0606, 0.845, 0.0791], ["O", 0.1403, 0.3584, 0.3197], ["O", 0.901, 0.193, 0.3045], ["O", 0.885, 0.7935, 0.6274], ["O", 0.6095, 0.2707, 0.7056], ["O", 0.3189, 0.9081, 0.3716], ["O", 0.299, 0.8633, 0.1484], ["O", 0.8511, 0.702, 0.9569], ["Y", 0.4458, 0.8596, 0.5028], ["Y", 0.3518, 0.3275, 0.3685], ["Y", 0.6982, 0.9039, 0.6294], ["Zr", 0.4621, 0.8402, 0.0731], ["O", 0.449, 0.1984, 0.2341], ["O", 0.427, 0.012, 0.03], ["O", 0.2717, 0.4182, 0.5213], ["O", 0.4293, 0.678, 0.1561], ["O", 0.2303, 0.6161, 0.9131], ["O", 0.4159, 0.7627, 0.6623], ["Y", 0.5905, 0.1341, 0.3659], ["Y", 0.9826, 0.9389, 0.7066], ["O", 0.9161, 0.9442, 0.8854], ["O", 0.0472, 0.7176, 0.808], ["Y", 0.4011, 0.996, 0.8435], ["Zr", 0.9055, 0.3829, 0.7119], ["Y", 0.9814, 0.3113, 0.9817], ["Zr", 0.7753, 0.8736, 0.9645], ["O", 0.5752, 0.0189, 0.763], ["O", 0.7585, 0.016, 0.3474], ["O", 0.1875, 0.9665, 0.8286], ["O", 0.8164, 0.8956, 0.1546]]}, "run_times": ["r²SCAN and HSE06 on the channel's crystal in our DFT code (4 atoms): 11 s on 16 vCPUs (Intel Xeon).", "melt, quench and vibrations of the glass with PET-MAD, 6 runs (104 atoms): 812 to 2,100 s each on 4 vCPUs (AMD EPYC, Intel Xeon).", "r²SCAN relaxation of the glass in our DFT code, 6 runs (104 atoms): 89 to 534 s each on 16 vCPUs (AMD EPYC).", "levels of the glass in our DFT code, once with HSE06 and twice with dielectric-dependent PBE0, 6 runs (104 atoms): 220 to 393 s each on 16 vCPUs (AMD EPYC).", "melt and quench of the insulator on the channel with PET-MAD, 10 runs (281 atoms): 945 to 1,858 s each on 16 vCPUs (AMD EPYC, Intel Xeon).", "r²SCAN relaxation of the stack in our DFT code, 10 runs (371 atoms): 319 to 731 s each on 16 vCPUs (AMD EPYC, Intel Xeon)."]}